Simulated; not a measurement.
{"series": "dissociative adsorption, as the site changes (reaction: GeH₄(g) → GeH₃* + H*; crystal: InN; face: (10-10); cover of the other sites: none)", "what_changes": "the site", "about": "These values are gathered from the members' own records, and the series may have further members that aren't given here. A pair of members is compared in the methods that have both. The methods disagree on it if two put it in opposite orders, each by more than any stated margin, and it's otherwise too close to tell if one is within that margin. Signs are counted likewise. A percentage is null where the mean size is within the margin. Agreement between methods doesn't show that they're right.", "quantities": [{"quantity": "the barrier from the lowest earlier minimum on the surface to the saddle, in eV"}, {"quantity": "the largest rise on the whole way from the reactants to the products, any desorption included, in eV"}, {"quantity": "the saddle's energy from the gas, in eV", "methods_and_checks": ["Plane-wave PAW DFT on slabs in the DFT code, with no zero-point terms. A learned potential proposed the structures, r²SCAN+rVV10 converged them, and any other method is a single point on those. This sort of step missed our check against measurements. Against 3 measured activation energies of hydrides' and HCl's sticking on Si(001) and Ge(001), with zero-point terms added and the lowest of our mechanisms for each, r²SCAN+rVV10 was off by 0.33 eV on average (98% of their mean size), and too low in each. On the same structures the error was 0.26 eV (77%) in HSE06-D3(BJ), 0.21 eV (62%) in rev-vdW-DF2, 0.19 eV (57%) in RPBE. An apparent activation energy of sticking is only a rough measure of the saddle's energy from the gas. RPBE has no dispersion term, so can put a state that dispersion binds, as it does a large adsorbed molecule, far too high. The methods' agreement is therefore also counted without it."], "members": [{"member": "at two bonded surface atoms (bare In and bare N)", "note": "Its own record lists a doubt. Its barrier is out of a deeper well, in which a bond has already changed.", "r²SCAN+rVV10": -0.29, "HSE06-D3(BJ)": -0.37, "rev-vdW-DF2": -0.2, "RPBE": 0.33}, {"member": "at two top atoms that face each other across a trough (bare In and bare N)", "note": "Its reaction energy is for the product in which GeH₃ goes to the In atom and H to the N atom, and its other values are for a path on which GeH₃ goes to the N atom and H to the In atom.", "r²SCAN+rVV10": -0.27, "HSE06-D3(BJ)": -0.39, "rev-vdW-DF2": -0.16, "RPBE": 0.35}], "agreement": {"margin": 0.03, "all methods but RPBE": {"on_each_member's_sign": {"agree": 2, "disagree": 0}, "on_each_pair's_order": {"agree": 0, "disagree": 0, "too_close_to_tell": 1}}, "all methods": {"on_each_member's_sign": {"agree": 0, "disagree": 2}, "on_each_pair's_order": {"agree": 0, "disagree": 0, "too_close_to_tell": 1}}, "HSE06-D3(BJ) against r²SCAN+rVV10": {"on_each_member's_sign": {"agree": 2, "disagree": 0}, "on_each_pair's_order": {"agree": 0, "disagree": 0, "too_close_to_tell": 1}, "mean_difference": -0.1, "mean_absolute_difference_as_percent_of_the_mean_size": 35.7, "mean_absolute_difference_in_changes_between_members_as_percent_of_their_mean_size": null}, "rev-vdW-DF2 against r²SCAN+rVV10": {"on_each_member's_sign": {"agree": 2, "disagree": 0}, "on_each_pair's_order": {"agree": 0, "disagree": 0, "too_close_to_tell": 1}, "mean_difference": 0.1, "mean_absolute_difference_as_percent_of_the_mean_size": 35.7, "mean_absolute_difference_in_changes_between_members_as_percent_of_their_mean_size": null}, "RPBE against r²SCAN+rVV10": {"on_each_member's_sign": {"agree": 0, "disagree": 2}, "on_each_pair's_order": {"agree": 0, "disagree": 0, "too_close_to_tell": 1}, "mean_difference": 0.62, "mean_absolute_difference_as_percent_of_the_mean_size": 221.4, "mean_absolute_difference_in_changes_between_members_as_percent_of_their_mean_size": null}}}, {"quantity": "the adsorption energy, in eV", "methods_and_checks": ["Plane-wave PAW DFT on slabs in the DFT code, with no zero-point terms. A learned potential proposed the structures, r²SCAN+rVV10 converged them, and any other method is a single point on those. This sort of step missed our check against measurements. Against 3 measured activation energies of hydrides' and HCl's sticking on Si(001) and Ge(001), with zero-point terms added and the lowest of our mechanisms for each, r²SCAN+rVV10 was off by 0.33 eV on average (98% of their mean size), and too low in each. On the same structures the error was 0.26 eV (77%) in HSE06-D3(BJ), 0.21 eV (62%) in rev-vdW-DF2, 0.19 eV (57%) in RPBE. An apparent activation energy of sticking is only a rough measure of the saddle's energy from the gas. RPBE has no dispersion term, so can put a state that dispersion binds, as it does a large adsorbed molecule, far too high. The methods' agreement is therefore also counted without it."], "members": [{"member": "at two bonded surface atoms (bare In and bare N)", "note": "Its own record lists a doubt. Its barrier is out of a deeper well, in which a bond has already changed.", "r²SCAN+rVV10": -0.44, "HSE06-D3(BJ)": -0.51, "rev-vdW-DF2": -0.34, "RPBE": 0.11}, {"member": "at two top atoms that face each other across a trough (bare In and bare N)", "note": "Its reaction energy is for the product in which GeH₃ goes to the In atom and H to the N atom, and its other values are for a path on which GeH₃ goes to the N atom and H to the In atom.", "r²SCAN+rVV10": -0.46, "HSE06-D3(BJ)": -0.54, "rev-vdW-DF2": -0.37, "RPBE": 0.04}], "agreement": {"margin": 0.03, "all methods but RPBE": {"on_each_member's_sign": {"agree": 2, "disagree": 0}, "on_each_pair's_order": {"agree": 0, "disagree": 0, "too_close_to_tell": 1}}, "all methods": {"on_each_member's_sign": {"agree": 0, "disagree": 2}, "on_each_pair's_order": {"agree": 0, "disagree": 0, "too_close_to_tell": 1}}, "HSE06-D3(BJ) against r²SCAN+rVV10": {"on_each_member's_sign": {"agree": 2, "disagree": 0}, "on_each_pair's_order": {"agree": 0, "disagree": 0, "too_close_to_tell": 1}, "mean_difference": -0.075, "mean_absolute_difference_as_percent_of_the_mean_size": 16.7, "mean_absolute_difference_in_changes_between_members_as_percent_of_their_mean_size": null}, "rev-vdW-DF2 against r²SCAN+rVV10": {"on_each_member's_sign": {"agree": 2, "disagree": 0}, "on_each_pair's_order": {"agree": 0, "disagree": 0, "too_close_to_tell": 1}, "mean_difference": 0.095, "mean_absolute_difference_as_percent_of_the_mean_size": 21.1, "mean_absolute_difference_in_changes_between_members_as_percent_of_their_mean_size": null}, "RPBE against r²SCAN+rVV10": {"on_each_member's_sign": {"agree": 0, "disagree": 2}, "on_each_pair's_order": {"agree": 0, "disagree": 0, "too_close_to_tell": 1}, "mean_difference": 0.525, "mean_absolute_difference_as_percent_of_the_mean_size": 116.7, "mean_absolute_difference_in_changes_between_members_as_percent_of_their_mean_size": null}}}, {"quantity": "the reaction energy, in eV", "methods_and_checks": ["Plane-wave PAW DFT on slabs in the DFT code, with no zero-point terms. A learned potential proposed the structures, r²SCAN+rVV10 converged them, and any other method is a single point on those. This sort of step missed our check against measurements. Against 3 measured activation energies of hydrides' and HCl's sticking on Si(001) and Ge(001), with zero-point terms added and the lowest of our mechanisms for each, r²SCAN+rVV10 was off by 0.33 eV on average (98% of their mean size), and too low in each. On the same structures the error was 0.26 eV (77%) in HSE06-D3(BJ), 0.21 eV (62%) in rev-vdW-DF2, 0.19 eV (57%) in RPBE. An apparent activation energy of sticking is only a rough measure of the saddle's energy from the gas. RPBE has no dispersion term, so can put a state that dispersion binds, as it does a large adsorbed molecule, far too high. The methods' agreement is therefore also counted without it."], "members": [{"member": "at two bonded surface atoms (bare In and bare N)", "note": "Its own record lists a doubt. Its barrier is out of a deeper well, in which a bond has already changed.", "r²SCAN+rVV10": -2.57, "HSE06-D3(BJ)": -2.79, "rev-vdW-DF2": -2.37, "RPBE": -2.0}, {"member": "at two top atoms that face each other across a trough (bare In and bare N)", "note": "Its reaction energy is for the product in which GeH₃ goes to the In atom and H to the N atom, and its other values are for a path on which GeH₃ goes to the N atom and H to the In atom.", "r²SCAN+rVV10": -2.2, "HSE06-D3(BJ)": -2.39, "rev-vdW-DF2": -2.0, "RPBE": -1.61}], "agreement": {"margin": 0.03, "all methods but RPBE": {"on_each_member's_sign": {"agree": 2, "disagree": 0}, "on_each_pair's_order": {"agree": 1, "disagree": 0}}, "all methods": {"on_each_member's_sign": {"agree": 2, "disagree": 0}, "on_each_pair's_order": {"agree": 1, "disagree": 0}}, "HSE06-D3(BJ) against r²SCAN+rVV10": {"on_each_member's_sign": {"agree": 2, "disagree": 0}, "on_each_pair's_order": {"agree": 1, "disagree": 0}, "mean_difference": -0.205, "mean_absolute_difference_as_percent_of_the_mean_size": 8.6, "mean_absolute_difference_in_changes_between_members_as_percent_of_their_mean_size": 8.1}, "rev-vdW-DF2 against r²SCAN+rVV10": {"on_each_member's_sign": {"agree": 2, "disagree": 0}, "on_each_pair's_order": {"agree": 1, "disagree": 0}, "mean_difference": 0.2, "mean_absolute_difference_as_percent_of_the_mean_size": 8.4, "mean_absolute_difference_in_changes_between_members_as_percent_of_their_mean_size": 0.0}, "RPBE against r²SCAN+rVV10": {"on_each_member's_sign": {"agree": 2, "disagree": 0}, "on_each_pair's_order": {"agree": 1, "disagree": 0}, "mean_difference": 0.58, "mean_absolute_difference_as_percent_of_the_mean_size": 24.3, "mean_absolute_difference_in_changes_between_members_as_percent_of_their_mean_size": 5.4}}}]}